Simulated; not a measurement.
{"formula": "Cs3Fe2Br9", "space_group": "P6_3/mmc", "property": "electric field gradients and quadrupole couplings", "method": {"name": "r²SCAN+U+rVV10 (U = 2.5 eV on Fe)", "program": "dft", "known_error": "In our tests on 74 crystals, none a known magnet or with a U, 83 quadrupole couplings lay typically 10% from the measured ones, but small ones can be far off, and in four salts with nearly degenerate d orbitals Fe's Mössbauer splittings were mostly 1.6 to 3 times too large."}, "notes": ["The gradients are for atoms at rest. Vzz is the tensor's principal value of largest size. A coupling is the size of eQVzz/h, for the isotope's tabulated quadrupole moment Q (Stone, IAEA, INDC(NDS)-0833, 2021). A site's number counts its element's sites in the structure's order.", "The gradients are those of the magnetic state, whose order, uneven filling of the orbitals or slight distortion can give a site a gradient or an asymmetry that the structure's symmetry forbids. Where it makes a site's atoms differ, the largest is given. An NQR line leaves out the hyperfine field of that order, which would split it.", "The remaining notes are on the crystal's structure and ground state.", "In our tests on five chlorides and bromides, the gap in r²SCAN with a U was up to 1.5 eV too narrow.", "r²SCAN+U+rVV10 can choose the wrong magnetic order, or give one to a crystal that really has none."], "structure": {"cell": {"a": 7.524, "c": 18.628}, "sites": [["Cs", "2b", 0, 0, 0.25], ["Cs", "4f", "1/3", "2/3", 0.0802], ["Fe", "4f", "1/3", "2/3", 0.6548], ["Br", "6h", 0.5113, 0.0226, 0.25], ["Br", "12k", 0.1715, 0.343, 0.5875]], "relaxed_in": "r²SCAN+U+rVV10 (U = 2.5 eV on Fe)", "starting_structure": "a measured one from the Crystallography Open Database"}, "values": {"sites": {"Cs1": {"Vzz_1e21_V_per_m2": -1.04, "asymmetry": 0.01, "isotope": "133Cs", "quadrupole_coupling_size_MHz": 0.086, "highest_NQR_line_MHz": 0.018}, "Cs2": {"Vzz_1e21_V_per_m2": 2.78, "asymmetry": 0.0, "isotope": "133Cs", "quadrupole_coupling_size_MHz": 0.23, "highest_NQR_line_MHz": 0.049}, "Fe": {"Vzz_1e21_V_per_m2": 1.71, "asymmetry": 0.02}, "Br1": {"Vzz_1e21_V_per_m2": -19.9, "asymmetry": 0.2, "Vzz_axis": "at right angles to c", "isotope": "79Br", "quadrupole_coupling_size_MHz": 149, "highest_NQR_line_MHz": 74.9}, "Br2": {"Vzz_1e21_V_per_m2": 24.5, "asymmetry": 0.02, "Vzz_axis": "towards a neighbouring Fe", "isotope": "79Br", "quadrupole_coupling_size_MHz": 183, "highest_NQR_line_MHz": 91.6}}}, "ground_state": {"method": "r²SCAN+U+rVV10", "program": "dft", "energy_above_hull_meV_per_atom": 0, "magnetic_order": "antiferromagnetic"}, "notes_on_the_results": {"notes": ["By Löwdin's projections, Br1's p orbital along the axis of Vzz holds 1.89 electrons, and the two across it 1.78 each on average; Br2's p orbital along the axis of Vzz holds 1.70 electrons, and the two across it 1.85 each on average. These counts move charge from anions to cations, so they compare only between sites with like neighbours, and to about 0.03 electron. In our tests an imbalance of under 0.2 electron followed the gradient poorly."]}, "run_times": {"this_property": ["r²SCAN+U+rVV10 single point with electric field gradients (56 atoms, 36 k-points, spin-polarised): 4.7 min on 16 vCPUs (AMD EPYC).", "r²SCAN+U+rVV10 single point (56 atoms, 36 k-points, spin-polarised): 5.2 min on 16 vCPUs (AMD EPYC).", "Together these used 2.7 vCPU-hours."]}}